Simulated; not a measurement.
{"formula": "BaCaSn", "space_group": "P4/nmm", "property": "lattice thermal conductivity", "of": {"temperature_K": 300}, "method": {"name": "the phonons' Boltzmann equation with three-phonon, four-phonon and isotope scattering, and wave-like tunnelling between branches, on forces from r²SCAN", "program": "The DFT code, phono3py 4.13 and FourPhonon 1.3, with our own scripts for the force constants", "known_error": "In our test of r²SCAN near 300 K on 44 crystals that are bonded in three dimensions, it lay typically 13% above single crystals' measured values and 50% above polycrystals', and one in ten was off by a factor of 2."}, "notes": ["The crystal is taken as perfectly ordered, and any mixing of its elements on one kind of site, as in a solid solution, would usually lower the conductivity, and greatly if their masses differ widely.", "The conductivity is a mean over directions, for the perfect lattice as it is at 0 K, whether or not that survives to this temperature.", "The force constants were fitted to the forces in 108 randomly displaced supercells, with Born charges found by perturbation theory with r²SCAN.", "The strongest bonds set the cubic forces' share, which says little of a loosely held atom.", "The carriers' medians are weighted by the heat that each mode carries, and that of the free path needn't be the product of the other two. These medians follow whichever modes still carry the heat, so more scattering can raise them.", "Branches are counted from the lowest at each wavevector.", "The phonons' mesh has 2,025 wavevectors, and a listed mode's share of the heat is that of all its equivalent wavevectors together. The modes nearest Γ also stand for the longer waves that the mesh misses, so their shares, and those of the lowest frequencies, depend on the mesh.", "Tunnelling between branches is in the conductivity, and is left out of the shares of the heat and of the medians.", "Wavevectors q are in the reciprocal axes of the conventional cell.", "The values leave out spin–orbit coupling.", "The remaining notes are on the crystal's structure and ground state.", "With spin–orbit coupling a gap in r²SCAN is usually too narrow, so it needn't be nearer the real one than the gap without."], "caution": "Some of these results are doubtful; see the notes after them.", "structure": {"origin_choice": 2, "cell": {"a": 5.272, "c": 8.415}, "sites": [["Ba", "2c", 0.25, 0.25, 0.3555], ["Ca", "2a", 0.75, 0.25, 0], ["Sn", "2c", 0.25, 0.25, 0.7759]], "relaxed_in": "r²SCAN", "starting_structure": "a calculated one from the Alexandria database"}, "values": {"conductivity_W_per_m_K": 2.1, "conductivity_by_axis_W_per_m_K": {"a": 2.3, "b": 2.3, "c": 1.8}, "isotopically_pure_conductivity_W_per_m_K": 2.2, "conductivity_in_100_nm_grains_W_per_m_K": 1.6, "conductivity_by_axis_within_one_100_nm_grain_W_per_m_K": {"a": 1.7, "b": 1.7, "c": 1.3}, "frequency_below_which_heat_is_carried_in_100_nm_grains_cm-1": {"50%": 59, "90%": 169}, "percent_of_heat_by_the_lowest_three_branches_in_100_nm_grains": 43, "lattice_thermal_diffusivity_mm2_per_s": 2.0, "isochoric_heat_capacity_MJ_per_m3_K": 1.04, "heat_carriers": {"median_free_path_nm": 14, "median_speed_km_per_s": 1.8, "median_lifetime_ps": 9.5, "percent_of_heat_capacity_that_carries_half_the_heat": 3.3}, "frequency_below_which_heat_is_carried_cm-1": {"50%": 47, "90%": 161}, "percent_of_heat_by_frequency_cm-1": {"0 to 20": 21, "20 to 40": 22, "40 to 60": 19, "60 to 80": 15, "80 to 100": 3, "100 to 120": 2, "120 to 140": 2, "140 to 160": 4, "160 to 180": 6, "over 180": 5}, "percent_of_heat_by_branch": {"1": 16, "2": 16, "3": 22, "4": 4, "5": 9, "6": 3, "7 to 18": 30}, "modes_that_carry_the_most_heat": [{"branch": 3, "at": "q = (1/15, 0, 0)", "equivalent_wavevectors": 4, "frequency_cm-1": 15, "speed_km_per_s": 3.5, "lifetime_ps": 90, "percent_of_heat": 3.5}, {"branch": 1, "at": "q = (1/15, 0, 1/9)", "equivalent_wavevectors": 8, "frequency_cm-1": 12, "speed_km_per_s": 1.9, "lifetime_ps": 120, "percent_of_heat": 2.3}, {"branch": 3, "at": "q = (1/15, 0, 1/9)", "equivalent_wavevectors": 8, "frequency_cm-1": 21, "speed_km_per_s": 3.4, "lifetime_ps": 36, "percent_of_heat": 2.3}, {"branch": 3, "at": "q = (0, 0, 1/9)", "equivalent_wavevectors": 2, "frequency_cm-1": 15, "speed_km_per_s": 3.3, "lifetime_ps": 110, "percent_of_heat": 2.0}, {"branch": 1, "at": "q = (1/15, 0, 0)", "equivalent_wavevectors": 4, "frequency_cm-1": 8, "speed_km_per_s": 2.0, "lifetime_ps": 140, "percent_of_heat": 1.7}, {"branch": 2, "at": "q = (1/15, 1/15, 0)", "equivalent_wavevectors": 4, "frequency_cm-1": 14, "speed_km_per_s": 2.2, "lifetime_ps": 110, "percent_of_heat": 1.5}, {"branch": 2, "at": "q = (1/15, 1/15, 1/9)", "equivalent_wavevectors": 8, "frequency_cm-1": 16, "speed_km_per_s": 2.1, "lifetime_ps": 59, "percent_of_heat": 1.3}, {"branch": 2, "at": "q = (1/15, 0, 0)", "equivalent_wavevectors": 4, "frequency_cm-1": 9, "speed_km_per_s": 2.2, "lifetime_ps": 81, "percent_of_heat": 1.2}], "heat_capacity_weighted_anharmonic_linewidth_percent_of_frequency": 1.9, "cubic_forces_at_classical_thermal_displacements_percent_of_harmonic": 18, "four_phonon_percent_of_heat_carrying_phonons_scattering": 12, "tunnelling_percent_of_conductivity": 3}, "ground_state": {"method": "r²SCAN", "program": "dft", "energy_above_hull_meV_per_atom": 11, "magnetic_order": "none"}, "notes_on_the_results": {"notes": ["The conductivity would be 15% higher without four-phonon scattering, and 1% lower in the relaxation-time approximation.", "Our own correction for the longest sound waves, which phono3py's mesh samples poorly, gives 8% of the conductivity.", "The grains' walls are taken to scatter every phonon. The conductivity in grains includes 0.06 W/(m K) of tunnelling, which was calculated again with the walls' scattering added to the modes' widths. The values by axis within one grain include tunnelling.", "By the fitted force constants, the lowest optical mode at Γ is 53 cm⁻¹, moving the atoms mostly perpendicular to c, with 53% of its kinetic energy on Ba and 39% on Sn; and the lowest mode of the waves that double the cell, at Z, is 30 cm⁻¹, moving the atoms mostly perpendicular to c, with 61% of its kinetic energy on Sn, 20% on Ba and 19% on Ca. Under 40 cm⁻¹ the fit can be off by tens of cm⁻¹, and can hide a weak instability. A mode can be low because its atoms are heavy, so these shares needn't show which atom is held most loosely.", "A separate calculation of its harmonic spectrum, by frozen waves, found no imaginary mode at its own wavevectors.", "The remaining notes are on the crystal's structure and ground state.", "The crystal lies 11 meV per atom above another structure of this formula, one from the Materials Project in space group Pnma.", "In r²SCAN, a gap as narrow as this crystal's is often half the real one, or less."]}, "run_times": {"this_property": ["Drawing of randomly displaced supercells: 1 s on 4 vCPUs (AMD EPYC).", "r²SCAN single point, 112 runs: from 7 s (18 atoms, 30 k-points) to 63 s (30 atoms, 36 k-points) on 16 vCPUs, summing to 55 min.", "r²SCAN DFPT permittivity and Born charges with their ground state (6 atoms, 150 k-points, 980-point k-mesh for the density and further k-points of its own for the field's response): 78 s on 16 vCPUs (Intel Xeon).", "phono3py and FourPhonon, phonon Boltzmann transport with three-phonon scattering and randomly sampled four-phonon processes, after a fit of force constants to given forces (6 atoms, 2,025 three-phonon q-points): 3.1 min on 16 vCPUs (Intel Xeon).", "Together these used 16 vCPU-hours."]}}